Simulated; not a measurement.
{"formula": "Na4PbO4", "space_group": "P-1", "property": "point defect", "of": {"defect": "interstitial Na"}, "method": {"name": "DD-RSH-CAM supercell at one k-point, with the atoms held where r²SCAN left them after a search in PBEsol, and corrected for its size", "program": "VASP 6.6.1, with our DFT code for the band gap and the permittivities, and pydefect 0.10.1 for the correction"}, "notes": ["Charges from +1 to −1 were calculated, in a supercell of 54 atoms whose images lie 9.8 Å apart. There, at one mean-value k-point, away from Γ, VASP relaxed six defect structures with PBEsol, and then, with r²SCAN, the best at each charge that the defect held. A relaxation stops, often at its first step in the second functional, once it is predicted to gain under 4 meV more in the first or 8 meV in the second, and that gain is counted. One that runs out of steps may have up to 50 meV left. The size correction (after Kumagai and Oba) uses a static permittivity of 6.7 to 8.5 by axis.", "Only its likeliest places were calculated, so a lower one may have been missed. Only the nearest neighbours are listed, so longer bonds may be left out.", "In our tests on nine oxides of Zn, Cd or main-group metals, DD-RSH-CAM's gap was always wider than the measured one, by 0.7 eV on average. So this gap may be too wide, and levels may lie nearer one edge or both than is given.", "The remaining notes are on the crystal's structure and ground state.", "The gap in r²SCAN is typically 20 to 30% too narrow, by our tests."], "caution": "Some of these results are doubtful; see the notes after them.", "structure": {"cell": {"a": 5.931, "b": 5.936, "c": 8.965, "alpha": 70.93, "beta": 82.49, "gamma": 68.76}, "sites": [["Na", "2i", 0.2214, 0.1121, 0.2054], ["Na", "2i", 0.2357, 0.9808, 0.5677], ["Na", "2i", 0.2461, 0.564, 0.4086], ["Na", "2i", 0.2518, 0.7481, 0.9949], ["Pb", "2i", 0.225, 0.3389, 0.7709], ["O", "2i", 0.0107, 0.1155, 0.8041], ["O", "2i", 0.0147, 0.685, 0.6225], ["O", "2i", 0.3419, 0.348, 0.9734], ["O", "2i", 0.4915, 0.1996, 0.6146]], "relaxed_in": "r²SCAN", "starting_structure": "a calculated one from the Materials Project"}, "values": {"host_band_gap_eV": 4.81, "stable_charges": [1, 0], "further_charges_may_be_stable": true, "transition_levels": [{"charges": "+1/0", "above_valence_band_eV": null, "below_conduction_band_eV": null}]}, "ground_state": {"method": "r²SCAN", "program": "our DFT code", "energy_above_hull_meV_per_atom": 22, "magnetic_order": "none"}, "notes_on_the_results": {"notes": ["VASP then ran DD-RSH-CAM on two of the defect's structures and on the perfect cell, with the atoms held. Those are the states that were stable in r²SCAN or might become so, and the hybrid hasn't tested any other charge. The valence-band top is the perfect cell's highest level, moved by r²SCAN's step from its k-point to the true top, and the gap of 4.8 eV is DD-RSH-CAM's by our DFT code. These values leave out spin–orbit coupling, which hardly changes the ground state's gap. DD-RSH-CAM's share of exact exchange falls from 100% at short range to 31% at long range, which is the inverse of the crystal's electronic permittivity, and is half way between at 0.4 Å.", "As the Fermi level rises through the gap, the defect's charge goes from +1 to 0. (+1/0) isn't settled: at a charge of 0, the search for a trapped electron found only one that has at most a quarter of its orbital on any one atom, and whose depth this method can't give. Such a carrier can still be a small polaron that one atom shares with its neighbours. By r²SCAN or r²SCAN+rVV10, with the self-interaction taken out, most that we examined had over two thirds of their orbital on seven atoms. It isn't known whether the defect can turn negative.", "Counting from the valence-band top, the study from r²SCAN's energies, in HSE06's gap of 2.8 eV, has (+1/0) not settled.", "At a charge of +1, it has 4 O at 2.29 to 2.53 Å and 2 Na at 2.40 to 2.70 Å.", "In DD-RSH-CAM some of the charge is in a band at a charge of 0, so that state is left out.", "These further numbers aren't settled. A state at a charge of 0 isn't counted, since some of the charge is in a band. If it is counted, then by DD-RSH-CAM's own states, at +1 and 0, (+1/0) lies 0.01 eV below the conduction-band bottom. The energy of an electron in a wide orbital depends on the cell. At its one k-point, the perfect crystal's lowest empty level lies 0.62 eV above the conduction-band bottom, and the electron gains up to 0.59 eV by exchange with itself.", "The remaining notes are on the crystal's structure and ground state.", "Learned potentials relaxed some other structures of this formula and put them higher, and DFT didn't calculate them, so one may still be lower."], "on_the_method": {"known_error": "This sort of defect wasn't checked systematically, but donors' levels deeper than 0.1 eV were 0.4 eV from measured ones on average, and anion vacancies' 0.2 eV."}}, "run_times": {"this_property": ["Our DFT code, r²SCAN DFPT permittivity and Born charges with their ground state (18 atoms, 60 k-points, further k-points of its own for the field's response): 5.8 min on 4 vCPUs (Intel Xeon Platinum 8488C).", "Our DFT code, RPA@r²SCAN dielectric matrix at one q-point with its ground state (18 atoms, 4 k-points, 1,160 empty bands, 150 eV screening cutoff): 30 s on 16 vCPUs (AMD EPYC).", "Our DFT code, DD-RSH-CAM single point (18 atoms, 32 k-points): 2.0 min on 16 vCPUs (AMD EPYC).", "Our DFT code, r²SCAN single point (18 atoms, 32 k-points): 19 s on 4 vCPUs (AMD EPYC).", "Our DFT code, HSE06 single point (18 atoms, 32 k-points): 1.8 min on 16 vCPUs (AMD EPYC).", "Our DFT code, r²SCAN single point with band energies (18 atoms, 75 k-points, bands at 4 k-points): 8 s on 16 vCPUs (AMD EPYC).", "Our DFT code, r²SCAN DFPT Γ-point phonons, permittivity and Born charges with their ground state (18 atoms, 60 k-points, further k-points of its own for the field's response): 94 s on 16 vCPUs (AMD EPYC).", "pydefect, finite-size charge corrections, 14 runs: 2 to 3 s each on 4 vCPUs, summing to 32 s.", "Its runs, timed or not, include those on the perfect crystal, and the semilocal search for the defect's structures."]}}